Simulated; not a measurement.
{"formula": "C17H16AgClN2", "space_group": "P-1", "property": "electric field gradients and quadrupole couplings", "method": {"name": "r²SCAN+rVV10", "program": "dft", "known_error": "In our tests on 74 crystals, 83 quadrupole couplings of various elements lay typically 10% from the measured ones, and within 25% four times in five, though small ones can be far off."}, "notes": ["The gradients are for atoms at rest. Vzz is the tensor's principal value of largest size. A coupling is the size of eQVzz/h, for the isotope's tabulated quadrupole moment Q (Stone, IAEA, INDC(NDS)-0833, 2021). A site's number counts its element's sites in the structure's order.", "Our tests had no ²H, and no ¹⁴N in a molecule. Where water or a CH₃, NH₃ or NH₄ group turns, a measured coupling is an average, and can be far smaller.", "The remaining notes are on the crystal's structure and ground state.", "r²SCAN+rVV10 puts Cu's and Ag's filled d levels too high, so such a compound's gap is typically 0.6 to 1.1 eV too narrow, and can close."], "structure": {"cell": {"a": 7.959, "b": 9.833, "c": 10.104, "alpha": 89.79, "beta": 69.09, "gamma": 86.29}, "sites": [["Ag", "2i", 0.0137, 0.1911, 0.4287], ["C", "2i", 0.0866, 0.3171, 0.2553], ["C", "2i", 0.102, 0.4713, 0.6365], ["C", "2i", 0.1224, 0.5015, 0.1162], ["C", "2i", 0.1961, 0.9011, 0.8353], ["C", "2i", 0.1941, 0.8508, 0.9646], ["C", "2i", 0.2356, 0.3986, 0.0383], ["C", "2i", 0.2764, 0.4406, 0.6607], ["C", "2i", 0.3101, 0.1546, 0.0828], ["C", "2i", 0.3482, 0.3064, 0.652], ["C", "2i", 0.359, 0.9282, 0.7304], ["C", "2i", 0.3708, 0.5464, 0.6852], ["C", "2i", 0.3544, 0.8294, 0.9898], ["C", "2i", 0.3915, 0.6158, 0.3098], ["C", "2i", 0.4637, 0.4817, 0.2998], ["C", "2i", 0.4824, 0.1408, 0.1134], ["C", "2i", 0.481, 0.0923, 0.2439], ["C", "2i", 0.4853, 0.7216, 0.3339], ["N", "2i", 0.0337, 0.45, 0.2481], ["N", "2i", 0.2106, 0.2873, 0.1248], ["H", "2i", 0.0464, 0.3762, 0.6215], ["H", "2i", 0.072, 0.9214, 0.8155], ["H", "2i", 0.0969, 0.6049, 0.0895], ["H", "2i", 0.0669, 0.8333, 0.0482], ["H", "2i", 0.1253, 0.5321, 0.5417], ["H", "2i", 0.2206, 0.0777, 0.1403], ["H", "2i", 0.2731, 0.2244, 0.6341], ["H", "2i", 0.2626, 0.6392, 0.298], ["H", "2i", 0.33, 0.3949, 0.9307], ["H", "2i", 0.3156, 0.651, 0.6914], ["H", "2i", 0.3381, 0.1398, 0.9696], ["H", "2i", 0.3593, 0.9675, 0.6298], ["H", "2i", 0.3512, 0.7947, 0.0928], ["H", "2i", 0.3539, 0.0674, 0.3238], ["H", "2i", 0.3906, 0.3986, 0.282], ["H", "2i", 0.428, 0.8256, 0.3408], ["Cl", "2i", 0.0516, 0.8986, 0.3405]], "relaxed_in": "r²SCAN+rVV10", "starting_structure": "a measured one from the Crystallography Open Database"}, "values": {"sites": {"Ag": {"Vzz_1e21_V_per_m2": -25.8, "asymmetry": 0.3}, "C1": {"Vzz_1e21_V_per_m2": -3.78, "asymmetry": 0.26}, "C2": {"Vzz_1e21_V_per_m2": 3.46, "asymmetry": 0.32}, "C3": {"Vzz_1e21_V_per_m2": -2.28, "asymmetry": 0.51}, "C4": {"Vzz_1e21_V_per_m2": 3.25, "asymmetry": 0.03}, "C5": {"Vzz_1e21_V_per_m2": 2.97, "asymmetry": 0.15}, "C6": {"Vzz_1e21_V_per_m2": -2.44, "asymmetry": 0.38}, "C7": {"Vzz_1e21_V_per_m2": 2.53, "asymmetry": 0.6}, "C8": {"Vzz_1e21_V_per_m2": 3.51, "asymmetry": 0.39}, "C9": {"Vzz_1e21_V_per_m2": 3.03, "asymmetry": 0.11}, "C10": {"Vzz_1e21_V_per_m2": 2.98, "asymmetry": 0.17}, "C11": {"Vzz_1e21_V_per_m2": 3.01, "asymmetry": 0.07}, "C12": {"Vzz_1e21_V_per_m2": 3.01, "asymmetry": 0.11}, "C13": {"Vzz_1e21_V_per_m2": 3.01, "asymmetry": 0.12}, "C14": {"Vzz_1e21_V_per_m2": 3.08, "asymmetry": 0.1}, "C15": {"Vzz_1e21_V_per_m2": 2.44, "asymmetry": 0.57}, "C16": {"Vzz_1e21_V_per_m2": 2.96, "asymmetry": 0.14}, "C17": {"Vzz_1e21_V_per_m2": 3.14, "asymmetry": 0.07}, "N1": {"Vzz_1e21_V_per_m2": -4.7, "asymmetry": 0.17, "isotope": "14N", "quadrupole_coupling_size_MHz": 2.32, "highest_NQR_line_MHz": 1.84}, "N2": {"Vzz_1e21_V_per_m2": -4.67, "asymmetry": 0.19, "isotope": "14N", "quadrupole_coupling_size_MHz": 2.31, "highest_NQR_line_MHz": 1.84}, "H1": {"Vzz_1e21_V_per_m2": 2.59, "asymmetry": 0.07, "isotope": "2H", "quadrupole_coupling_size_MHz": 0.179, "highest_NQR_line_MHz": 0.138}, "H2": {"Vzz_1e21_V_per_m2": 2.89, "asymmetry": 0.06, "isotope": "2H", "quadrupole_coupling_size_MHz": 0.2, "highest_NQR_line_MHz": 0.153}, "H3": {"Vzz_1e21_V_per_m2": 2.98, "asymmetry": 0.1, "isotope": "2H", "quadrupole_coupling_size_MHz": 0.206, "highest_NQR_line_MHz": 0.159}, "H4": {"Vzz_1e21_V_per_m2": 2.85, "asymmetry": 0.05, "isotope": "2H", "quadrupole_coupling_size_MHz": 0.197, "highest_NQR_line_MHz": 0.15}, "H5": {"Vzz_1e21_V_per_m2": 2.67, "asymmetry": 0.06, "isotope": "2H", "quadrupole_coupling_size_MHz": 0.184, "highest_NQR_line_MHz": 0.141}, "H6": {"Vzz_1e21_V_per_m2": 2.64, "asymmetry": 0.06, "isotope": "2H", "quadrupole_coupling_size_MHz": 0.182, "highest_NQR_line_MHz": 0.14}, "H7": {"Vzz_1e21_V_per_m2": 2.78, "asymmetry": 0.07, "isotope": "2H", "quadrupole_coupling_size_MHz": 0.192, "highest_NQR_line_MHz": 0.147}, "H8": {"Vzz_1e21_V_per_m2": 2.89, "asymmetry": 0.05, "isotope": "2H", "quadrupole_coupling_size_MHz": 0.199, "highest_NQR_line_MHz": 0.152}, "H9": {"Vzz_1e21_V_per_m2": 2.91, "asymmetry": 0.1, "isotope": "2H", "quadrupole_coupling_size_MHz": 0.201, "highest_NQR_line_MHz": 0.156}, "H10": {"Vzz_1e21_V_per_m2": 2.83, "asymmetry": 0.07, "isotope": "2H", "quadrupole_coupling_size_MHz": 0.195, "highest_NQR_line_MHz": 0.15}, "H11": {"Vzz_1e21_V_per_m2": 2.67, "asymmetry": 0.06, "isotope": "2H", "quadrupole_coupling_size_MHz": 0.184, "highest_NQR_line_MHz": 0.141}, "H12": {"Vzz_1e21_V_per_m2": 2.88, "asymmetry": 0.05, "isotope": "2H", "quadrupole_coupling_size_MHz": 0.199, "highest_NQR_line_MHz": 0.152}, "H13": {"Vzz_1e21_V_per_m2": 2.83, "asymmetry": 0.07, "isotope": "2H", "quadrupole_coupling_size_MHz": 0.196, "highest_NQR_line_MHz": 0.15}, "H14": {"Vzz_1e21_V_per_m2": 2.79, "asymmetry": 0.07, "isotope": "2H", "quadrupole_coupling_size_MHz": 0.193, "highest_NQR_line_MHz": 0.148}, "H15": {"Vzz_1e21_V_per_m2": 2.87, "asymmetry": 0.06, "isotope": "2H", "quadrupole_coupling_size_MHz": 0.198, "highest_NQR_line_MHz": 0.152}, "H16": {"Vzz_1e21_V_per_m2": 2.87, "asymmetry": 0.05, "isotope": "2H", "quadrupole_coupling_size_MHz": 0.198, "highest_NQR_line_MHz": 0.151}, "Cl": {"Vzz_1e21_V_per_m2": 8.75, "asymmetry": 0.27, "Vzz_axis": "towards a neighbouring Ag", "isotope": "35Cl", "quadrupole_coupling_size_MHz": 17.3, "highest_NQR_line_MHz": 8.74}}}, "ground_state": {"method": "r²SCAN+rVV10", "program": "dft", "energy_above_hull_meV_per_atom": 200, "magnetic_order": "none"}, "notes_on_the_results": {"notes": ["By Löwdin's projections, Cl's p orbital along the axis of Vzz holds 1.79 electrons, and the two across it 1.94 each on average. These counts move charge from anions to cations, so they compare only between sites with like neighbours, and to about 0.03 electron. In our tests an imbalance of under 0.2 electron followed the gradient poorly.", "The remaining notes are on the crystal's structure and ground state.", "Its volume ends 7% smaller than in the measured structure from which it began. The calculation leaves out thermal and zero-point expansion."]}, "run_times": {"this_property": ["r²SCAN+rVV10 single point with electric field gradients (74 atoms, 60 k-points): 57 s on 16 vCPUs (Intel Xeon).", "r²SCAN+rVV10 single point (74 atoms, 60 k-points): 81 s on 16 vCPUs (Intel Xeon).", "Together these used 37 vCPU-minutes."]}}